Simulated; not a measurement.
{"formula": "NiAl", "space_group": "Pm-3m", "property": "Bader charges", "method": {"name": "r²SCAN, with Bader's analysis of the density", "program": "our DFT code", "known_error": "In our tests on over 100 crystals, our DFT code's and VASP's mean charges of an element differed by 0.01 e in the median, and by about 0.3 e at most, in perchlorates, where our DFT code's match a calculation with all the electrons."}, "notes": ["A Bader charge is not an oxidation state: in a salt it's usually smaller, and in an alloy it also counts how the atoms share the space.", "Our own script averages the atoms' charges, and gives any maximum of the density on a bond between two like atoms of a non-metal or metalloid to those atoms.", "Electrons between the atoms, as in an electride, count as an atom's unless the density has a maximum there."], "caution": "The crystal's structure or ground state is in some doubt; see the notes after the results.", "values": {"mean_charges_e": {"Ni": -1.88, "Al": 1.88}, "mean_basin_volumes_Å3": {"Ni": 17.7, "Al": 5.8}}, "structure": {"cell": {"a": 2.863}, "sites": [["Ni", "1a", 0, 0, 0], ["Al", "1b", 0.5, 0.5, 0.5]], "relaxed_in": "r²SCAN", "starting_structure": "a measured one from the Crystallography Open Database"}, "ground_state": {"method": "r²SCAN", "program": "our DFT code", "energy_above_hull_meV_per_atom": 0, "magnetic_order": "none"}, "notes_on_the_results": {"notes": ["The remaining notes are on the crystal's structure and ground state.", "Learned potentials relaxed some other structures of this formula and put them higher, and DFT didn't calculate them, so one may still be lower."]}, "run_times": {"this_property": ["Our DFT code, r²SCAN single point with Bader charges (2 atoms, 9,826 k-points): 5 s on 4 vCPUs (AMD EPYC)."]}}